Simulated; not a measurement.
{"formula": "MnNi", "space_group": "Pm-3m", "property": "dilute substitutional solute", "of": {"solute": "Y"}, "method": {"name": "r²SCAN supercell, relaxed in a fixed cell and corrected for its strain", "program": "dft", "known_error": "In pure non-magnetic metals, plain r²SCAN missed 22 measured heats of solution by 0.13 eV on average and up to 0.5, 32 changes of volume by 0.6 Å³ and up to 3.8, with transition metals' the worst, and 18 bindings with a vacancy by 0.07 eV and up to 0.2, and all three heats at saturation were 0.3 to 0.7 eV too high; no compound was checked; no magnet was checked in this functional."}, "notes": ["One atom of Y took the place of one of Mn or Ni in a ferromagnetic supercell of 64 atoms that repeats every 10.1 Å, and the atoms were relaxed in the fixed cell. Each of two unlike sites was calculated.", "The remaining notes are on the crystal's structure and ground state.", "r²SCAN can give a metal moments that are too large, or that the real one lacks, and can choose the wrong order.", "r²SCAN's large moments on Mn made several metals' volumes over 5% too large in our tests."], "values": {"replaces": "Mn", "heat_of_solution_from_its_element_eV": 0.73, "chemical_potential_of_the_replaced_atom_for_that_heat_from_its_element_eV": -0.47, "heat_of_solution_at_saturation_eV": 1.37, "change_of_volume_Å3_per_solute_atom": 12.8}, "structure": {"cell": {"a": 2.921}, "sites": [["Mn", "1a", 0, 0, 0], ["Ni", "1b", 0.5, 0.5, 0.5]], "relaxed_in": "r²SCAN", "starting_structure": "a calculated one from the Materials Project"}, "ground_state": {"method": "r²SCAN", "program": "dft", "energy_above_hull_meV_per_atom": 0, "magnetic_order": "ferromagnetic"}, "notes_on_the_results": {"notes": ["Its heat of solution on Mn is 0.73 eV, counted from hcp Y (space group P6_3/mmc, ferromagnetic in r²SCAN, unlike the real metal; the moments lower that metal by about 40 meV per Y atom). That is for the growth of the host that favours the solute most, with a chemical potential, counted from the element at 0 K, of −0.47 eV for Mn, in equilibrium with solid MnNi₃ from the Materials Project. The heat would be 2.57 eV on Ni, in the growth that favours each. So those differences needn't be site preferences. The Y prefers the site of Mn to that of Ni by 2.30 eV where the host is grown poorest in Mn, and the site of Mn to that of Ni by 1.37 eV where it is poorest in Ni. At saturation the heat on Mn is 1.37 eV, with chemical potentials, counted from the elements at 0 K, of −0.37 eV for Y and −0.21 eV for Mn, in equilibrium with solid YNi from the Materials Project. The higher the heat at saturation, the less dissolves.", "With the Y on Mn, relaxing moves the nearest atoms: 8 Ni by 0.11 Å outwards; 6 Mn by 0.05 Å outwards. The Y stays on the site, and as nearest neighbours has 8 Ni at 2.64 Å and 6 Mn at 2.97 Å. By the cell's stress and the host's bulk modulus, each atom of Y would swell the crystal by 12.8 Å³, or 103% of a mean atom's volume. For the fixed cell's strain, 0.06 eV has been taken off its energy there. For a large misfit, larger cells changed the heats by up to 0.2 eV in our three tests, and may change them by more. The Y has next to no moment. It changes the crystal's net moment by −5.17 μB.", "On Ni the Y would change the volume by +17.4 Å³, and has 8 Mn at 2.68 Å and 6 Ni at 2.93 Å.", "No site between the atoms was calculated. Each cell was relaxed again after the Y had been pushed 0.3 Å off its place, so that no symmetry could hold it. That gained no more than 0.02 eV. A lower form may still have been missed. Zero-point motion and the entropy of vibrations are left out."]}, "run_times": {"this_property": ["Choice of a supercell: 3 s on 16 vCPUs (AMD EPYC).", "r²SCAN single point (2 atoms, 6,912 k-points, spin-polarised): 10 s on 4 vCPUs (AMD EPYC).", "r²SCAN single point, 2 runs (2 atoms, 6,912 k-points, spin-polarised): 9 s each on 4 vCPUs (AMD EPYC).", "r²SCAN single point, 2 runs (64 atoms, 6×6×6 k-mesh, spin-polarised): 2.2 to 2.3 min each on 16 vCPUs (AMD EPYC).", "r²SCAN relaxation in a fixed cell, 6 runs (64 atoms, 3×3×3 k-mesh, spin-polarised): from 37 s to 5.5 min (both of those: 5 steps) on 16 vCPUs (AMD EPYC), summing to 13 min.", "Together these used 4.8 vCPU-hours.", "Its runs, timed or not, include those on the perfect crystal, but not any shared ones behind its elements' energies and its competing phases."]}}